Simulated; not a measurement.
{"material": "amorphous SiO₂/largely crystalline HfO₂ with an oxide layer of 75% Ga and 25% Sn", "family": "dipole layers between amorphous silica and largely crystalline hafnia", "design": {"dopant": "Ga", "codopant": "Sn", "share": 25}, "added_cations_1e14_per_cm2": {"Ga": 5.44, "Sn": 1.81}, "method": "Learned potentials made this structure. NEP89 quenched the two films, and PET-MAD relaxed them, and then, with every mass set to 25 u, melted the middle of the stack at 5000 K, held it at 3200 K for 4.5 ps, cooled it to 1400 K in 9 ps and then to 100 K, and relaxed it. r²SCAN at 500 eV (PAW, Γ point, dipole correction) then relaxed it for up to 12 steps, towards 0.12 eV/Å. Atoms tagged 0 stayed where the potentials put them, and those tagged 2 moved as one body. The undoped stacks' and crystalline oxides' values were calculated beforehand in the DFT code, with the same PAW files. A threshold shift is the vacuum step of a blank, which is the same stack with a layer of HfO₂, less this stack's.", "check_against_measurements": "This method missed its check: for six elements, differences between mean shifts were 0.32 V off, where 0.25 was allowed and predicting no change gives 0.44. That supports a large change's direction, and not its size. The other quantities are unchecked. No measured shift was compared for Ga. No measured shift was compared for Sn.", "limits": "There is no silicon channel, gate metal or fixed charge, and the layer was put at the interface by hand. The potentials have no explicit long-range electrostatics. PET-MAD's energies favour large dipoles more than r²SCAN's do, so it probably exaggerates differences between layers. The slab's free faces can set its gap. The melt's height is fixed by an assumed volume for each oxide, which the added thickness mostly repeats.", "note": "This is one small glass. Its step scatters from glass to glass by 0.6 to 1.2 V, depending on the layer, so only the mean of many is a prediction. A state's shares are as the DFT code divides it among the atoms, and another division would give other shares.", "zero_of_the_shifts": "The blank only adds HfO₂ to HfO₂, which should shift nothing, yet its vacuum step lies 0.26 ± 0.05 V from that of the stack with no layer, for an unknown cause. So the zero of these shifts is unsure by about that much, and those from the blank were mostly more negative than the measured ones.", "threshold_shift_of_all_cells_V": {"mean": 0.078, "standard_error": 0.067, "cells": 119, "mean_from_the_stack_with_no_layer": 0.344}, "r2SCAN": {"vacuum_step_hafnia_less_silica_eV": -1.737, "slab_gap_eV": 2.997, "highest_filled_state_shares": {"O": 0.95, "Si": 0.0, "Hf": 0.05, "Sn": 0.0, "Ga": 0.0}, "lowest_empty_state_shares": {"O": 0.55, "Si": 0.01, "Hf": 0.07, "Sn": 0.24, "Ga": 0.14}, "threshold_shift_V": 0.787, "largest_force_left_eV_per_angstrom": 0.284, "dopants": {"Ga": {"effective_coordination_number": 3.97, "oxygen_bond_angstrom": 1.872, "share_of_its_oxygens_on_Si": 0.36, "share_of_its_oxygens_on_Hf": 0.59}, "Sn": {"effective_coordination_number": 4.46, "oxygen_bond_angstrom": 2.02, "share_of_its_oxygens_on_Si": 0.12, "share_of_its_oxygens_on_Hf": 0.62}}, "Si_O_Si_bridges": 42, "oxygens_on_one_Si": 12, "O_O_bonds": 0}, "structure_from_the_learned_potentials": {"cell_angstrom": [10.5, 10.5, 29.0], "elements": "O O O O Si O O Si O O O Si O O Si O O Si O O O O O O O O O O Si O Si O Si O O Si O Si O O O O Si O Si O O Si O O Si Si Si O O Si O O O O O Si Si O Si Si O Si Si Si O O O O O O O O O O Hf Hf Hf Hf Hf O Hf O O Hf Hf O O O O O O O O Hf O O O Hf Hf O Hf O O Hf Hf O Hf O O Hf O O O O O O Hf O O Hf Hf Hf O O Hf Hf Hf O Hf O O O O O O O O O O O Sn O O Ga Ga Ga O Ga O O Ga Sn O O O O Ga O O", "tags": "010000101011000010001100101101100111011101101010101010001111111000110110212121212221211122121222221122121221111222212111122112112111222211111221111111111111111111111", "positions_angstrom": [[1.927, 1.31, 7.764], [8.254, 10.05, 12.473], [3.949, 4.829, 5.993], [0.362, 1.265, 5.643], [1.901, 1.433, 6.131], [4.692, 8.739, 5.509], [6.625, 7.814, 11.7], [2.369, 4.428, 6.123], [1.815, 1.181, 11.93], [0.579, 6.617, 7.567], [9.067, 3.91, 13.79], [5.735, 8.955, 12.491], [9.398, 4.539, 7.344], [5.057, 4.369, 8.194], [8.849, 8.543, 6.189], [2.846, 0.21, 5.617], [0.782, 9.327, 12.496], [0.757, 1.27, 8.881], [10.086, 7.746, 5.468], [2.122, 8.178, 5.988], [9.781, 1.396, 11.517], [7.787, 5.557, 12.271], [7.41, 8.107, 5.556], [7.438, 3.297, 8.569], [5.432, 2.624, 10.274], [5.612, 6.641, 6.803], [4.672, 8.041, 9.775], [2.41, 6.856, 10.764], [5.364, 5.053, 6.763], [0.893, 3.569, 12.213], [1.028, 3.946, 15.631], [6.166, 9.104, 7.627], [8.04, 3.655, 7.092], [1.11, 5.067, 14.547], [0.341, 5.282, 9.691], [9.122, 8.185, 9.381], [9.86, 1.13, 8.076], [1.541, 10.208, 11.312], [5.546, 10.496, 11.813], [0.847, 2.564, 9.819], [2.357, 2.89, 5.57], [8.768, 9.638, 9.993], [7.171, 6.41, 11.046], [6.804, 4.389, 6.282], [0.672, 2.258, 11.416], [1.598, 4.3, 7.579], [2.865, 9.47, 10.859], [5.981, 8.136, 6.319], [7.447, 1.236, 10.564], [1.528, 5.65, 5.368], [5.857, 1.031, 10.538], [9.491, 1.085, 6.489], [6.082, 3.862, 9.382], [8.904, 10.156, 6.037], [3.611, 9.394, 7.815], [0.962, 7.053, 6.05], [0.913, 2.301, 15.269], [0.124, 7.866, 9.915], [8.203, 6.955, 9.925], [0.839, 10.475, 9.86], [6.304, 5.23, 10.273], [8.635, 0.307, 11.115], [3.528, 8.014, 10.971], [8.875, 8.168, 7.763], [4.966, 9.235, 8.706], [0.256, 5.11, 8.082], [4.292, 8.126, 12.423], [7.684, 4.765, 13.683], [3.306, 9.262, 6.216], [0.771, 6.562, 10.645], [5.24, 0.199, 9.318], [8.444, 2.309, 6.269], [2.52, 6.592, 23.57], [8.561, 2.41, 17.872], [2.515, 1.342, 23.572], [0.644, 5.64, 18.283], [6.017, 9.032, 23.628], [5.39, 4.656, 16.268], [4.264, 1.382, 21.618], [4.067, 5.495, 18.179], [9.518, 5.22, 22.098], [4.268, 2.635, 23.202], [0.769, 7.884, 23.2], [5.66, 3.952, 18.414], [7.766, 7.885, 23.2], [9.42, 0.303, 14.687], [0.966, 7.179, 19.528], [9.512, 0.314, 19.861], [7.767, 1.384, 21.617], [0.768, 2.634, 23.201], [9.501, 4.162, 18.347], [2.518, 9.032, 23.632], [7.594, 5.111, 17.914], [0.769, 4.106, 21.812], [0.764, 1.383, 21.616], [2.518, 3.783, 23.63], [9.516, 6.589, 23.57], [7.765, 6.634, 21.615], [3.809, 3.064, 19.172], [4.237, 1.054, 19.036], [6.016, 6.591, 23.57], [9.518, 3.78, 23.623], [4.516, 9.837, 17.694], [2.52, 10.47, 22.103], [0.826, 0.879, 19.082], [6.017, 1.342, 23.572], [6.017, 5.221, 22.099], [5.457, 2.163, 17.414], [7.596, 10.129, 17.833], [7.796, 6.686, 19.459], [2.283, 4.253, 18.592], [7.767, 9.357, 21.812], [6.018, 10.471, 22.102], [9.518, 9.029, 23.623], [6.018, 3.782, 23.627], [7.643, 1.174, 19.378], [4.265, 6.632, 21.613], [6.082, 7.954, 19.361], [7.746, 5.937, 14.81], [0.681, 2.938, 18.927], [6.0, 5.462, 19.971], [4.267, 4.105, 21.813], [4.267, 7.883, 23.2], [10.086, 8.422, 15.846], [7.338, 1.537, 15.232], [7.768, 2.635, 23.201], [9.436, 9.09, 17.613], [9.342, 1.885, 15.989], [4.268, 9.355, 21.813], [2.477, 5.635, 20.076], [5.614, 2.747, 15.377], [4.405, 6.86, 19.644], [9.519, 10.47, 22.1], [0.771, 9.357, 21.814], [2.518, 5.22, 22.1], [7.767, 4.107, 21.811], [0.914, 9.101, 18.33], [6.398, 3.798, 13.866], [6.714, 2.885, 19.644], [2.836, 7.34, 16.218], [9.532, 7.878, 19.437], [9.518, 1.338, 23.573], [0.766, 6.631, 21.616], [9.231, 5.256, 19.997], [3.933, 1.952, 14.921], [5.914, 0.251, 19.892], [0.364, 9.469, 14.386], [2.31, 4.027, 16.624], [0.15, 6.362, 12.108], [0.024, 4.856, 13.079], [4.215, 6.194, 16.405], [6.163, 8.908, 17.721], [2.494, 0.947, 17.588], [2.465, 1.34, 15.73], [5.654, 7.373, 16.643], [10.042, 3.92, 16.403], [7.171, 6.299, 16.405], [2.68, 9.065, 17.199], [10.225, 0.57, 17.248], [8.003, 7.582, 17.512], [2.032, 10.019, 15.405], [2.863, 7.959, 19.056], [7.577, 0.066, 14.054], [2.56, 0.279, 19.957], [6.228, 9.314, 14.019]]}, "structure_after_r2SCAN": {"cell_angstrom": [10.5, 10.5, 29.0], "elements": "O O O O Si O O Si O O O Si O O Si O O Si O O O O O O O O O O Si O Si O Si O O Si O Si O O O O Si O Si O O Si O O Si Si Si O O Si O O O O O Si Si O Si Si O Si Si Si O O O O O O O O O O Hf Hf Hf Hf Hf O Hf O O Hf Hf O O O O O O O O Hf O O O Hf Hf O Hf O O Hf Hf O Hf O O Hf O O O O O O Hf O O Hf Hf Hf O O Hf Hf Hf O Hf O O O O O O O O O O O Sn O O Ga Ga Ga O Ga O O Ga Sn O O O O Ga O O", "tags": "010000101011000010001100101101100111011101101010101010001111111000110110212121212221211122121222221122121221111222212111122112112111222211111221111111111111111111111", "positions_angstrom": [[1.927, 1.31, 7.764], [8.367, 9.907, 12.565], [3.949, 4.829, 5.993], [0.362, 1.265, 5.643], [1.901, 1.433, 6.131], [4.692, 8.739, 5.509], [6.64, 7.688, 11.771], [2.369, 4.428, 6.123], [1.786, 1.308, 11.926], [0.579, 6.617, 7.567], [8.679, 3.888, 14.003], [5.73, 8.858, 12.508], [9.398, 4.539, 7.344], [5.057, 4.369, 8.194], [8.849, 8.543, 6.189], [2.846, 0.21, 5.617], [0.775, 9.392, 12.402], [0.757, 1.27, 8.881], [10.086, 7.746, 5.468], [2.122, 8.178, 5.988], [9.791, 1.266, 11.513], [7.927, 5.441, 12.23], [7.41, 8.107, 5.556], [7.438, 3.297, 8.569], [5.466, 2.589, 10.282], [5.612, 6.641, 6.803], [4.67, 8.063, 9.796], [2.376, 6.929, 10.759], [5.364, 5.053, 6.763], [0.441, 3.589, 12.253], [0.65, 4.454, 15.516], [6.166, 9.104, 7.627], [8.04, 3.655, 7.092], [0.573, 5.503, 14.36], [0.359, 5.302, 9.685], [9.119, 8.171, 9.353], [9.86, 1.13, 8.076], [1.584, 10.307, 11.31], [5.595, 10.414, 11.836], [0.772, 2.577, 9.822], [2.357, 2.89, 5.57], [8.712, 9.592, 10.001], [7.222, 6.35, 11.032], [6.804, 4.389, 6.282], [0.557, 2.292, 11.412], [1.598, 4.3, 7.579], [2.94, 9.564, 10.943], [5.981, 8.136, 6.319], [7.455, 1.184, 10.721], [1.528, 5.65, 5.368], [5.873, 0.997, 10.569], [9.491, 1.085, 6.489], [6.081, 3.839, 9.374], [8.904, 10.156, 6.037], [3.611, 9.394, 7.815], [0.962, 7.053, 6.05], [0.611, 2.826, 15.114], [0.15, 7.921, 9.791], [8.229, 6.925, 9.918], [0.91, 10.488, 9.843], [6.324, 5.183, 10.304], [8.641, 0.196, 11.164], [3.512, 8.06, 10.977], [8.875, 8.168, 7.763], [4.966, 9.235, 8.706], [0.256, 5.11, 8.082], [4.287, 8.065, 12.421], [7.391, 4.861, 13.69], [3.306, 9.262, 6.216], [0.751, 6.635, 10.571], [5.271, 0.186, 9.338], [8.444, 2.309, 6.269], [1.976, 7.168, 23.349], [8.009, 2.842, 17.293], [1.972, 1.919, 23.352], [0.159, 6.088, 18.102], [5.474, 9.608, 23.408], [4.932, 4.859, 16.186], [3.721, 1.958, 21.398], [3.619, 5.929, 18.012], [8.974, 5.797, 21.878], [3.724, 3.212, 22.982], [0.225, 8.46, 22.98], [5.256, 4.424, 18.239], [7.223, 8.461, 22.98], [9.209, 0.846, 14.376], [0.409, 7.635, 19.27], [8.939, 0.88, 19.556], [7.223, 1.961, 21.397], [0.224, 3.21, 22.981], [8.837, 4.525, 18.183], [1.974, 9.609, 23.412], [7.145, 5.723, 17.643], [0.225, 4.682, 21.592], [0.22, 1.96, 21.396], [1.974, 4.36, 23.41], [8.972, 7.165, 23.35], [7.221, 7.211, 21.395], [3.412, 3.524, 18.926], [3.67, 1.484, 18.804], [5.472, 7.167, 23.35], [8.974, 4.356, 23.403], [3.994, 10.236, 17.412], [1.976, 11.047, 21.883], [0.294, 1.369, 18.782], [5.474, 1.918, 23.352], [5.474, 5.797, 21.879], [5.249, 2.482, 17.447], [7.053, 10.61, 17.536], [7.311, 7.222, 19.21], [1.768, 4.709, 18.419], [7.223, 9.934, 21.592], [5.474, 11.047, 21.882], [8.974, 9.605, 23.403], [5.474, 4.359, 23.407], [7.105, 1.694, 18.94], [3.722, 7.208, 21.393], [5.552, 8.435, 19.076], [7.417, 6.171, 14.63], [0.173, 3.403, 18.751], [5.497, 5.937, 19.759], [3.724, 4.682, 21.592], [3.723, 8.459, 22.98], [9.457, 8.89, 15.524], [6.914, 1.695, 14.95], [7.224, 3.212, 22.98], [8.934, 9.63, 17.307], [8.958, 2.452, 15.56], [3.724, 9.932, 21.593], [1.98, 6.109, 19.86], [5.286, 2.94, 15.325], [3.904, 7.342, 19.415], [8.975, 11.047, 21.88], [0.228, 9.933, 21.593], [1.974, 5.797, 21.88], [7.223, 4.683, 21.591], [0.412, 9.49, 18.005], [6.017, 4.043, 13.791], [6.9, 3.683, 19.208], [2.339, 7.651, 15.973], [8.988, 8.411, 19.125], [8.974, 1.915, 23.353], [0.223, 7.208, 21.395], [8.741, 5.83, 19.773], [3.602, 2.206, 14.879], [5.406, 0.881, 19.682], [-0.107, 9.799, 14.079], [1.98, 4.677, 16.426], [-0.011, 6.506, 11.96], [-0.398, 5.025, 12.891], [3.678, 6.442, 16.213], [5.67, 9.307, 17.378], [2.016, 1.509, 17.39], [2.013, 1.693, 15.533], [5.108, 7.677, 16.321], [9.736, 4.384, 16.363], [6.73, 6.817, 16.101], [2.193, 9.367, 16.922], [9.768, 1.04, 16.989], [7.403, 8.178, 17.192], [1.546, 10.388, 15.214], [2.343, 8.389, 18.802], [7.384, 0.187, 13.958], [2.005, 0.757, 19.741], [6.214, 9.257, 14.019]]}, "run_times": ["melt and quench of 2 cells with the learned potential PET-MAD, 64 runs (165 atoms): 4,170 to 7,216 s each on 4 vCPUs (AMD EPYC).", "r²SCAN relaxation, 128 runs (165 atoms): 129 to 1,462 s each on 16 vCPUs (AMD EPYC, Intel Xeon).", "HSE06 single point, 4 runs (165 atoms): 573 to 1,313 s each on 16 vCPUs (AMD EPYC, Intel Xeon)."]}